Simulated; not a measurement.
{"formula": "La2Ag3AuAl4", "space_group": "P-4m2", "property": "relaxed structure and formation energy", "method": {"name": "r²SCAN", "program": "dft", "known_error": "On alloys and other crystals with few anions or none in our tests, it missed measured formation enthalpies by 0.05 eV per atom and volumes by 1.5% on average. Its competing phases and elements may have used any of our builds. Put on one zero, their energies agreed within 0.13 meV per atom in nine of ten, but about one magnetic run in fifty ended in another state."}, "notes": ["A learned potential took the relaxation's first steps, and DFT finished it. No distortion of lower symmetry was looked for, except any that an order of spins or orbitals brings, so the crystal may be unstable against one.", "The values with spin–orbit coupling rest on a further run, with no atom moved. All the others leave it out.", "The hull is built from a list of measured and predicted phases of these elements, in the same method. Most of those were relaxed by a learned potential and then loosely by DFT, which in a few left the potential's cell as it was.", "In our tests the cohesive energies of 22 transition metals missed by 0.4 eV per atom on average, and a compound carries its elements' errors in proportion.", "The states at the Fermi level are averaged over about 0.1 eV.", "A label such as Ag1 counts that element's sites, in the structure's order.", "The formation energy is relative to double hcp La, fcc Ag, fcc Au and fcc Al.", "Our list of phases has no other structure of this formula, so none was compared."], "structure": {"cell": {"a": 4.449, "c": 10.713}, "sites": [["La", "2g", 0, 0.5, 0.2491], ["Ag", "1a", 0, 0, 0], ["Ag", "2g", 0, 0.5, 0.6307], ["Au", "1b", 0.5, 0.5, 0], ["Al", "1c", 0.5, 0.5, 0.5], ["Al", "1d", 0, 0, 0.5], ["Al", "2g", 0, 0.5, 0.8715]], "relaxed_in": "r²SCAN", "before_relaxation": {"source": "a calculated one from the Alexandria database", "space_group": "P-4m2", "cell": {"a": 4.474, "c": 10.732}, "sites": [["La", "2g", 0, 0.5, 0.2474], ["Ag", "1a", 0, 0, 0], ["Ag", "2g", 0, 0.5, 0.6308], ["Au", "1b", 0.5, 0.5, 0], ["Al", "1c", 0.5, 0.5, 0.5], ["Al", "1d", 0, 0, 0.5], ["Al", "2g", 0, 0.5, 0.8702]]}}, "values": {"formation_energy_eV_per_atom": -0.48, "energy_above_hull_meV_per_atom": 44, "cohesive_energy_eV_per_atom": 3.91, "band_gap_eV": 0.0, "states_at_fermi_level_per_eV_per_atom": 0.6, "unenhanced_sommerfeld_coefficient_mJ_per_K2_per_mol_of_atoms": 1.41, "density_g_per_cm3": 7.1, "volume_Å3_per_atom": 21.21, "magnetic_order": "none", "formation_energy_with_spin_orbit_eV_per_atom": -0.49, "band_gap_with_spin_orbit_eV": 0.0, "states_at_fermi_level_with_spin_orbit_per_eV_per_atom": 0.59, "dimensions_of_bonding": 3, "is_polar": false, "nearest_neighbours_Å": {"Ag–Al": 2.58, "Au–Al": 2.62, "La–Ag": 3.4}, "neighbours": {"La": "6 Ag (4 at 3.40 and 2 at 3.47 Å), 8 Al (4 at 3.40 and 4 at 3.49 Å) and 2 Au at 3.47 Å", "Ag1": "4 Al at 2.62 Å, 4 Au at 3.15 Å and 4 La at 3.47 Å [distorted cuboctahedron]", "Ag2": "5 Al (1 at 2.58 and 4 at 2.63 Å) and 4 La at 3.40 Å", "Au": "4 Al at 2.62 Å, 4 Ag at 3.15 Å and 4 La at 3.47 Å [distorted cuboctahedron]", "Al1 and Al2": "4 Ag at 2.63 Å, 4 Al at 3.15 Å and 4 La at 3.49 Å", "Al3": "3 Ag (1 at 2.58 and 2 at 2.62 Å), 2 Au at 2.62 Å and 4 La at 3.40 Å"}, "lowest_mixture_of_other_formulas": [{"formula": "La2AgAu2Al5", "space_group": "Ibam", "share_of_atoms": 0.5, "formation_energy_eV_per_atom": -0.685, "structure_is_from": "our own calculations"}, {"formula": "La2Ag5Al5", "space_group": "Pmmm", "share_of_atoms": 0.31, "formation_energy_eV_per_atom": -0.394, "structure_is_from": "Alexandria"}, {"formula": "La14Ag51", "space_group": "P-6", "share_of_atoms": 0.128, "formation_energy_eV_per_atom": -0.253, "structure_is_from": "the Materials Project"}, {"formula": "LaAgAl", "space_group": "Imm2", "share_of_atoms": 0.063, "formation_energy_eV_per_atom": -0.439, "structure_is_by_analogy": true}], "energy_above_that_mixture_meV_per_atom": 44}, "notes_on_the_results": {"notes": ["No lower state came from starting with parallel or opposed spins."]}, "run_times": {"relaxation_and_ground_state": ["The learned potential PET-MAD, first guess at the structure, which DFT may not use (10 atoms): 17 s on 4 vCPUs (AMD EPYC).", "r²SCAN single point, 9 runs: from 13 s (10 atoms, 75 k-points, spin-polarised) to 46 s (20 atoms, 72 k-points, spin-polarised, light settings) on 4 vCPUs (AMD EPYC), summing to 4.0 min.", "r²SCAN single point, 2 runs (20 atoms, 72 k-points, spin-polarised, light settings): 19 to 22 s each on 16 vCPUs (AMD EPYC).", "r²SCAN relaxation (10 atoms, 196 k-points, 5 steps): 13 s on 16 vCPUs (AMD EPYC).", "r²SCAN single point with band energies (10 atoms, 200 k-points, bands at 121 k-points): 13 s on 16 vCPUs (AMD EPYC).", "r²SCAN single point with density of states (10 atoms, 147 k-points, 1,176-point k-mesh for the density of states): 12 s on 16 vCPUs (AMD EPYC).", "r²SCAN+SOC single point with density of states (10 atoms, 147 k-points, 1,176-point k-mesh for the density of states): 36 s on 16 vCPUs (AMD EPYC).", "Together these used 48 vCPU-minutes."]}}